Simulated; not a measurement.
{"formula": "Li3YSe3", "space_group": "R-3", "property": "relaxed structure and formation energy", "method": {"name": "r²SCAN", "program": "dft", "known_error": "On compounds other than oxides and halides in our tests, it missed measured formation enthalpies by 0.06 eV per atom and volumes by 1.6% on average. Its competing phases and elements may have used any of our builds. Put on one zero, their energies agreed within 0.13 meV per atom in nine of ten, but about one magnetic run in fifty ended in another state."}, "notes": ["A learned potential took the relaxation's first steps, and DFT finished it. No distortion of lower symmetry was looked for, except any that an order of spins or orbitals brings, so the crystal may be unstable against one.", "The hull is built from a list of measured and predicted phases of these elements, in the same method. Most of those were relaxed by a learned potential and then loosely by DFT, which in a few left the potential's cell as it was.", "In our tests the cohesive energies of 22 transition metals missed by 0.4 eV per atom on average, and a compound carries its elements' errors in proportion.", "Our list of phases has no other structure of this formula, so none was compared.", "The gap in r²SCAN is typically 20 to 30% too narrow, by our tests."], "structure": {"cell": {"a": 7.294, "c": 20.163}, "sites": [["Li", "18f", 0.0091, 0.3069, 0.1212], ["Y", "6c", 0, 0, 0.3339], ["Se", "18f", 0.0042, 0.3635, 0.9171]], "relaxed_in": "r²SCAN", "before_relaxation": {"source": "a calculated one from the Alexandria database", "space_group": "R-3", "cell": {"a": 7.339, "c": 20.216}, "sites": [["Li", "18f", 0.0088, 0.3078, 0.1209], ["Y", "6c", 0, 0, 0.3339], ["Se", "18f", 0.0042, 0.3631, 0.9172]]}}, "values": {"formation_energy_eV_per_atom": -1.709, "energy_above_hull_meV_per_atom": 24, "cohesive_energy_eV_per_atom": 4.06, "band_gap_eV": 2.94, "gap_is_direct": false, "least_direct_gap_eV": 3.31, "density_g_per_cm3": 3.72, "volume_Å3_per_atom": 22.12, "magnetic_order": "none", "dimensions_of_bonding": 3, "is_polar": false, "nearest_neighbours_Å": {"Li–Se": 2.54, "Y–Se": 2.86}, "neighbours": {"Li": "4 Se at 2.54 to 2.61 Å [LiSe₄ tetrahedron, angles 101 to 125°]", "Y": "6 Se (3 at 2.86 and 3 at 2.88 Å) [YSe₆ octahedron, angles 86 to 96°]", "Se": "4 Li at 2.54 to 2.61 Å and 2 Y at 2.86 and 2.88 Å"}, "shortest_distances_of_other_pairs_Å": {"Li–Li": 2.98, "Li–Y": 3.49}, "lowest_mixture_of_other_formulas": [{"formula": "LiYSe2", "space_group": "R-3m", "share_of_atoms": 0.571, "formation_energy_eV_per_atom": -1.961, "structure_is_from": "the Materials Project"}, {"formula": "Li2Se", "space_group": "Fm-3m", "share_of_atoms": 0.429, "formation_energy_eV_per_atom": -1.429, "structure_is_from": "the Materials Project"}], "energy_above_that_mixture_meV_per_atom": 24}, "notes_on_the_results": {"notes": ["Through its 4 Se, Li shares edges with 3 Li and 2 Y, and corners with 6 Li (Li–Se–Li 96 to 121°) and 4 Y. Through its 6 Se, Y shares edges with 6 Li and 3 Y, and corners with 12 Li.", "The formation energy is relative to bcc Li, hcp Y (ferromagnetic in r²SCAN, unlike the real metal; the moments lower that metal by about 40 meV per Y atom) and trigonal Se.", "The relaxed crystal is itself among the listed phases, one from Alexandria.", "No moments survive from a start with parallel spins.", "The band gap is indirect, from Γ to the zone-boundary point k = (0.5, 0, 0.5). The least direct gap lies at a point near k = (0.35, 0.04, 0.1). Here k is in the reciprocal axes of the conventional cell."]}, "run_times": {"relaxation_and_ground_state": ["The learned potential PET-MAD, first guess at the structure, which DFT may not use (14 atoms): 13 s on 4 vCPUs (AMD EPYC).", "r²SCAN single point, 2 runs (14 atoms): 17 s (50 k-points, spin-polarised) and 23 s (5×5×5 k-mesh) on 4 vCPUs (Intel Xeon).", "r²SCAN relaxation (14 atoms, 50 k-points, 5 steps): 9 s on 16 vCPUs (AMD EPYC).", "r²SCAN single point with band energies, 2 runs (14 atoms, 50 k-points): 12 s (bands at 19 k-points) and 15 s (bands at 37 k-points) on 4 vCPUs (Intel Xeon).", "r²SCAN single point with band energies (14 atoms, 50 k-points, bands at 41 k-points): 7 s on 16 vCPUs (AMD EPYC).", "Together these used 9.6 vCPU-minutes."]}}